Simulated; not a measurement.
{"formula": "Rb2K3NpO6", "space_group": "C2/m", "property": "band gap", "method": {"name": "HSE06, without phonons or spin–orbit coupling, but for the values that name the coupling", "program": "dft", "known_error": "In our three tests on gaps that end in an empty f level, HSE06 without spin–orbit coupling lay 0 to 1.1 eV above the measured optical gap."}, "notes": ["The change that spin–orbit coupling makes to the gap is from HSE06 made self-consistent with it.", "Coordinates of k are in the reciprocal axes of the conventional cell."], "values": {"band_gap_eV": 3.33, "gap_type": "indirect, but nearly direct", "valence_top_at": "Γ", "conduction_bottom_at": "zone-boundary point k = (0, 1, 0.5)", "least_direct_gap_eV": 3.35, "least_direct_gap_at": "zone-boundary point k = (0, 0, 0.5)", "band_gap_with_spin_orbit_eV": 2.94, "least_direct_gap_with_spin_orbit_eV": 2.95}, "structure": {"cell": {"a": 6.753, "b": 11.579, "c": 6.363, "beta": 111.69}, "sites": [["Rb", "4g", 0, 0.1667, 0], ["K", "2c", 0, 0, 0.5], ["K", "4h", 0, 0.3373, 0.5], ["Np", "2b", 0, 0.5, 0], ["O", "4i", 0.3214, 0, 0.1934], ["O", "8j", 0.1907, 0.3762, 0.2054]], "relaxed_in": "r²SCAN", "starting_structure": "a calculated one from the Alexandria database"}, "ground_state": {"method": "r²SCAN", "program": "dft", "energy_above_hull_meV_per_atom": 11, "band_gap_eV": 1.59, "band_gap_with_spin_orbit_eV": 1.26, "magnetic_order": "none"}, "run_times": {"this_property": ["HSE06 single point with band energies, 2 runs (12 atoms): 51 s (3×3×3 k-mesh, bands at 2 k-points) and 57 s (36 k-points, bands at 3 k-points) on 16 vCPUs (Intel Xeon).", "HSE06+SOC single point with band energies (12 atoms, 3×3×3 k-mesh, bands at 2 k-points): 3.3 min on 16 vCPUs (Intel Xeon).", "Together these used 81 vCPU-minutes."]}}